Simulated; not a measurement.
{"formula": "Li2Ti6O13", "space_group": "C2/m", "property": "point defect", "of": {"defect": "O vacancy", "site": ["O", "4i", 0.1584, 0, 0.9049]}, "method": {"name": "DD-RSH-CAM supercell at one k-point, with the atoms held where r²SCAN left them after a search in PBEsol, and corrected for its size", "program": "Our DFT code for the hybrid's energies, with VASP 6.6.1 for the search and the defect's orbitals, our DFT code for the band gap and the permittivities, and pydefect 0.10.1 for the correction", "known_error": "Seven anion vacancies' levels were 0.2 eV from measured ones on average. Those checks against measurement, and any on this hybrid's levels in the notes, took its energies from VASP, and weren't repeated with our DFT code's, which are used here."}, "notes": ["The remaining notes are on the crystal's structure and ground state.", "In a wide-gap oxide of Ti, V, Nb, Ta, Mo or W, the gap in r²SCAN is typically 0 to 15% below the measured edge of absorption, by our tests."], "caution": "Some of these results are doubtful; see the notes after them.", "structure": {"cell": {"a": 15.377, "b": 3.743, "c": 9.163, "beta": 99.5}, "sites": [["Li", "4i", 0.049, 0, 0.7527], ["Ti", "4i", 0.115, 0, 0.0939], ["Ti", "4i", 0.167, 0, 0.4354], ["Ti", "4i", 0.2295, 0, 0.7711], ["O", "2a", 0, 0, 0], ["O", "4i", 0.0736, 0, 0.2879], ["O", "4i", 0.1292, 0, 0.6129], ["O", "4i", 0.1584, 0, 0.9049], ["O", "4i", 0.2389, 0, 0.2432], ["O", "4i", 0.2958, 0, 0.5725], ["O", "4i", 0.3531, 0, 0.8878]], "relaxed_in": "r²SCAN", "starting_structure": "a measured one from the Crystallography Open Database"}, "values": {"host_band_gap_eV": 6.12, "stable_charges": [2, 1, 0], "further_charges_may_be_stable": true, "transition_levels": [{"charges": "+2/+1", "above_valence_band_eV": 4.22, "below_conduction_band_eV": 1.9}, {"charges": "+1/0", "above_valence_band_eV": null, "below_conduction_band_eV": null}]}, "ground_state": {"method": "r²SCAN", "program": "our DFT code", "energy_above_hull_meV_per_atom": 27, "magnetic_order": "none"}, "notes_on_the_results": {"notes": ["Charges from +2 to 0 were calculated, in a supercell of 63 atoms whose images lie 9.5 Å apart. There, at one mean-value k-point, away from Γ, VASP relaxed seven defect structures with PBEsol, and then, with r²SCAN, the best at each charge that the defect held. A relaxation stops, often at its first step in the second functional, once it is predicted to gain under 4 meV more in the first or 8 meV in the second, and that gain is counted. One that runs out of steps may have up to 50 meV left. The size correction (after Kumagai and Oba) uses a static permittivity of 15 to 43 by axis. Of three sites it is on the one that is lowest at a charge of +2, by 0.06 and 0.88 eV in PBEsol. Its other charges were started only there, and on another site its levels may differ. Of the seven sites that O has, only three were calculated.", "VASP then ran DD-RSH-CAM on three of the defect's structures and on the perfect cell, with the atoms held. Those are the states that were stable in r²SCAN or might become so, and the hybrid hasn't tested any other charge. The valence-band top is the perfect cell's highest level, moved by r²SCAN's step from its k-point to the true top, and the gap of 6.1 eV is DD-RSH-CAM's by our DFT code. DD-RSH-CAM's share of exact exchange falls from 100% at short range to 22% at long range, which is the inverse of the crystal's electronic permittivity, and is half way between at 0.4 Å. Where a band edge is made of d levels whose shell isn't full, DD-RSH-CAM's gap can be far too wide: by 1 to 3 eV in the monoxides from MnO to NiO (Liu et al., 2020, J. Phys.: Condens. Matter 32, 015502). In our tests it is 0.7 eV too wide in TiO₂, whose shell is empty, and in LiCoO₂, whose cobalt has no moment, it is 6.5 eV where HSE06 gives 4.2. Our DFT code then ran each of VASP's DD-RSH-CAM supercells again, with its own PAW files, starting from VASP's spins, and sought no other spin. The hybrid's energies and forces, the potentials for its size corrections and the perfect cell's levels are all our DFT code's. VASP's runs give only the shapes and heights of the defect's orbitals, which decide whether a state counts, and the atoms' shares of the spin.", "As the Fermi level rises through the gap, the defect's charge goes from +2 to +1, then 0. (+2/+1) lies 4.22 eV above the valence-band top and 1.90 eV below the conduction-band bottom. (+1/0) isn't settled: at a charge of 0, a further electron may well be held like the one before it, but this method can't show by how much. It isn't known whether the defect can turn negative.", "Counting from the valence-band top, the study from r²SCAN's energies, in HSE06's gap of 4.6 eV, has (+2/+1) at 3.72 eV; (+1/0) not settled. That puts (+2/+1) 0.91 eV below HSE06's conduction-band bottom. That study's energy at a charge of +1 isn't plain r²SCAN's, whose self-interaction tends to spread a carrier. The trapped electron's energy is taken from its orbital, as calculated in the same structure without that carrier.", "At a charge of +2, its 2 nearest Ti (at first 1.77 to 1.96 Å away) move about 0.35 Å outwards, and its nearest Li (at first 2.00 Å away) moves about 0.25 Å outwards. At a charge of +1, with one unpaired electron and 92% of the atoms' spin on one Ti, its 2 nearest Ti (at first 1.77 to 1.96 Å away) move about 0.3 Å outwards, and its nearest Li (at first 2.00 Å away) moves about 0.25 Å outwards.", "At a charge of +2, DD-RSH-CAM leaves a force of 1.1 eV/Å, net of any in the perfect cell, on an atom, so that state might gain up to some tenths of an eV by relaxing. With self-interaction taken out, the study in r²SCAN traps an electron 0.91 eV from the conduction-band bottom, at a charge of +1. Methods can differ by half an eV or more on such a carrier, even on one structure."]}, "run_times": {"this_property": ["Our DFT code, r²SCAN DFPT permittivity and Born charges with their ground state (21 atoms, 36 k-points, further k-points of its own for the field's response): 22 s on 16 vCPUs (AMD EPYC).", "Our DFT code, RPA@r²SCAN dielectric matrix at one q-point with its ground state (21 atoms, 3 k-points, 1,085 empty bands, 150 eV screening cutoff): 23 s on 16 vCPUs (Intel Xeon).", "Our DFT code, DD-RSH-CAM single point (21 atoms, 25 k-points): 71 s on 16 vCPUs (Intel Xeon).", "Our DFT code, DD-RSH-CAM's screened stand-in single point with band energies (21 atoms, 25 k-points, bands at 5 k-points): 3.1 min on 16 vCPUs (Intel Xeon).", "Our DFT code, r²SCAN single point (21 atoms, 36 k-points): 12 s on 4 vCPUs (Intel Xeon).", "Our DFT code, HSE06 single point with band energies (21 atoms, 25 k-points, bands at 5 k-points): 92 s on 16 vCPUs (Intel Xeon).", "Our DFT code, r²SCAN single point with band energies (21 atoms, 80 k-points, bands at 4 k-points): 22 s on 4 vCPUs (Intel Xeon).", "Our DFT code, r²SCAN DFPT Γ-point phonons, permittivity and Born charges with their ground state (21 atoms, 36 k-points, further k-points of its own for the field's response): 48 s on 16 vCPUs (AMD EPYC).", "pydefect, finite-size charge corrections, 17 runs: 2 to 4 s each on 4 vCPUs, summing to 45 s.", "Our DFT code, DD-RSH-CAM single point of a supercell, 4 runs (1 k-point): from 3.4 min (62 atoms) to 17 min (62 atoms, spin-polarised) on 4 vCPUs (Intel Xeon), summing to 41 min.", "Its runs, timed or not, include those on the perfect crystal, and the semilocal search for the defect's structures."]}}